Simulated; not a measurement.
{"formula": "NiIr2", "space_group": "Cmcm", "property": "orbital make-up of the electronic states", "method": {"name": "r²SCAN, with Löwdin's projections of the states", "program": "our DFT code", "known_error": "In our tests on 61 crystals, our DFT code and VASP agreed within 0.05 eV on a centre and 1 point on a share nine times in ten, but another choice of orbitals often changes a share by 10 to 60% of itself, and typically moves a centre by 0.1 eV, or by 0.3 for an early metal's d and 0.7 for a metal's p."}, "notes": ["Our DFT code projects the states on free atoms' orbitals, made orthogonal by Löwdin's method, and our own script averages over energy, so counts and shares are approximate.", "A shell's centre is the mean energy of the middle 80% of its filled states, over all its element's atoms, and its marks are the means around their 10% and 90% points. Its count includes its share of the bonds, so a formally empty shell has one too.", "Energies are from the Fermi level, and states are counted down to −12 eV. A shell may have gaps between its marks, so its centre is a mean and needn't be a level. Weight in a distant band can pull a mark far out, and the centre too.", "Densities of states are of both spins, and are converged to about 5%, except beside narrow peaks and in dips. Those at the Fermi level are averaged over about 0.1 eV, so beside a steep edge they take in its tail.", "The rest of the states lies in shells that aren't named, such as most elements' outer s, or in no orbital, as between the atoms. Most metals' empty p shells aren't projected on, so their neighbours' counts and shares take in part of that weight.", "These states are calculated without spin–orbit coupling, which would split Ir 5d."], "caution": "The crystal's structure or ground state is in some doubt; see the notes after the results.", "values": {"filled_shells": {"Ni 3d": {"electrons_per_atom": 8.8, "centre_eV": -2.1, "lower_mark_eV": -4.4, "upper_mark_eV": -0.6}, "Ir 5d": {"electrons_per_atom": 7.9, "centre_eV": -4.09, "lower_mark_eV": -6.7, "upper_mark_eV": -0.9}}, "states_at_the_fermi_level_per_eV_per_atom": 1.14, "mean_states_per_eV_per_atom_in_ranges_from_the_fermi_level": {"−1.5 to 0 eV": 1.2, "−0.3 to 0 eV": 1.23, "0 to 0.3 eV": 1.19, "0 to 1.5 eV": 0.95}, "shares_at_the_fermi_level_percent": {"Ir 5d": 65, "Ni 3d": 30, "the rest": 5}, "states_at_the_fermi_level_per_eV_per_atom_of_its_element": {"Ni 3d": 1.04, "Ir 5d": 1.1}}, "structure": {"cell": {"a": 7.895, "b": 4.563, "c": 4.359}, "sites": [["Ni", "4c", 0, 0.1717, 0.25], ["Ir", "8g", 0.1635, 0.6745, 0.25]], "relaxed_in": "r²SCAN", "starting_structure": "a calculated one from the Alexandria database"}, "ground_state": {"method": "r²SCAN", "program": "our DFT code", "energy_above_hull_meV_per_atom": 71, "magnetic_order": "antiferromagnetic", "kind_of_order_is_decided_in_this_method": false}, "notes_on_the_results": {"notes": ["Within 1.5 eV of the Fermi level the density of states, per eV and atom and averaged over about 0.1 eV, is highest (1.52) at +0.45 eV. Within 1.5 eV of the Fermi level it is lowest (0.32) at the upper end of that range.", "The remaining notes are on the crystal's structure and ground state.", "Another structure of this formula, one from Alexandria in space group Immm, lies 64 meV per atom below the crystal.", "The magnetic order is undecided, since the lowest states are too close to rank with confidence. Only some starts reach its moments, and DFT often gives such a metal moments that the real one lacks, so this one's may not be real.", "Spin–orbit coupling takes the ground state's largest spin moment from 0.38 to 0.17 μB."]}, "run_times": {"this_property": ["Our DFT code, r²SCAN single point with density of states (12 atoms, 320 k-points, 2,025-point k-mesh for the density of states, spin-polarised): 52 s on 16 vCPUs (AMD EPYC)."]}}